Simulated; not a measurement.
{"formula": "Pd4Al3", "space_group": "R-3", "property": "plasma frequency and Fermi velocity", "method": {"name": "r²SCAN", "program": "The DFT code and BoltzTraP2 26.3.1", "known_error": "In our tests on 28 metals, its plasma frequencies missed the measured ones by 13% in the median and were mostly too high, most of all in the magnets Fe and FeSn, at 1.7 and 2.6 times the measured."}, "notes": ["BoltzTraP2 interpolated the bands from 4892 irreducible k-points. The sums over the Fermi surface are at 300 K, without spin–orbit coupling. The plasma frequency is Drude's, unscreened. All electrons are taken to have one mean free path λ, which isn't calculated. Correlations that make electrons heavier are left out."], "values": {"plasma_frequency_eV": 5.87, "rms_fermi_velocity_1e5_m_per_s": 7.22, "resistivity_times_mean_free_path_1e-16_ohm_m2": 10.8, "lowest_plasma_frequency_eV": 5.56, "highest_plasma_frequency_eV": 6.02, "resistivity_times_mean_free_path_along_best_axis_1e-16_ohm_m2": 10.5, "resistivity_times_mean_free_path_along_worst_axis_1e-16_ohm_m2": 11.5}, "structure": {"cell": {"a": 11.414, "c": 5.328}, "sites": [["Pd", "3a", 0, 0, 0], ["Pd", "3b", 0, 0, 0.5], ["Pd", "18f", 0.0495, 0.2504, 0.1769], ["Al", "18f", 0.0464, 0.2295, 0.6851]], "relaxed_in": "r²SCAN", "starting_structure": "a calculated one from the Alexandria database"}, "ground_state": {"method": "r²SCAN", "program": "dft", "energy_above_hull_meV_per_atom": 51, "magnetic_order": "none"}, "notes_on_the_results": {"notes": ["The plasma frequency is 6.02 eV in the ab plane and 5.56 along c, with a root mean square of 5.87. On their own k-mesh, these sums have 0.36 states per eV and atom at the Fermi level.", "The resistivity times λ is 10.5 × 10⁻¹⁶ Ω m² in the ab plane and 11.5 along c, with a harmonic mean of 10.8."]}, "run_times": {"this_property": ["r²SCAN single point with band energies, 15 runs (14 atoms, 256 k-points): from 13 s (bands at 86 k-points) to 37 s (bands at 815 k-points) on 16 vCPUs (AMD EPYC), summing to 6.0 min.", "BoltzTraP2, band interpolation and Boltzmann transport, 4 runs (14 atoms, 7 bands): from 6 s (86 irreducible k-points) to 16 s (1,462 irreducible k-points) on 4 vCPUs (AMD EPYC), summing to 39 s.", "BoltzTraP2, band interpolation and Boltzmann transport (14 atoms, 7 bands, 4,892 irreducible k-points): 78 s on 32 vCPUs (AMD EPYC).", "Together these used 2.3 vCPU-hours."]}}